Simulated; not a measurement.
{"formula": "CdBeSe2", "space_group": "Pna2_1", "property": "point defect", "of": {"defect": "Al on Be's site"}, "method": {"name": "HSE06 supercell at one k-point, with the atoms held where r²SCAN left them after a search in PBEsol, and corrected for its size", "program": "VASP 6.6.1, with our DFT code for the band gap and the permittivities, and pydefect 0.10.1 for the correction"}, "notes": ["Charges from +1 to −1 were calculated, in a supercell of 64 atoms whose images lie 12.4 Å apart. There, at one mean-value k-point, away from Γ, VASP relaxed twelve defect structures with PBEsol, and then, with r²SCAN, the best at each charge that the defect held. A relaxation stops, often at its first step in the second functional, once it is predicted to gain under 4 meV more in the first or 8 meV in the second, and that gain is counted. One that runs out of steps may have up to 50 meV left. The size correction (after Kumagai and Oba) uses a static permittivity of 9.0 to 9.7 by axis.", "Only the nearest neighbours are listed, so longer bonds may be left out.", "The remaining notes are on the crystal's structure and ground state.", "The gap in r²SCAN is typically 20 to 30% too narrow, by our tests."], "caution": "Some of these results are doubtful; see the notes after them.", "structure": {"cell": {"a": 6.785, "b": 8.032, "c": 6.525}, "sites": [["Cd", "4a", 0.0887, 0.1227, 0], ["Be", "4a", 0.0719, 0.6258, 0.0014], ["Se", "4a", 0.0534, 0.5982, 0.6575], ["Se", "4a", 0.109, 0.1518, 0.5961]], "relaxed_in": "r²SCAN", "starting_structure": "a calculated one from the Alexandria database"}, "values": {"host_band_gap_eV": 2.81, "stable_charges": [1, 0], "transition_levels": [{"charges": "+1/0", "above_valence_band_eV": 2.78, "below_conduction_band_eV": 0.03, "kind": "shallow donor"}]}, "ground_state": {"method": "r²SCAN", "program": "our DFT code", "energy_above_hull_meV_per_atom": 26, "magnetic_order": "none"}, "notes_on_the_results": {"notes": ["VASP then ran HSE06 on three of the defect's structures and on the perfect cell, with the atoms held. Those are the states that were stable in r²SCAN or might become so, and the hybrid hasn't tested any other charge. The valence-band top is the perfect cell's highest level, moved by r²SCAN's step from its k-point to the true top, and the gap of 2.8 eV is HSE06's by our DFT code.", "As the Fermi level rises through the gap, the defect's charge goes from +1 to 0. (+1/0) is shallow: no deeper state of its electron was found, and a hydrogen-like model with a calculated band mass of 0.2 free-electron masses binds it by roughly 0.032 eV. No negative state was found to be stable in the gap (though the crossing (+1/−1) lies only 0.07 eV inside the conduction band).", "Counting from the valence-band top, the study from r²SCAN's energies, in the same gap, has (+1/0) shallow, about 0.032 eV from the conduction-band bottom by a hydrogen-like model.", "At a charge of +1, it has 4 Se at 2.37 Å, where Be had 4 Se at 2.24 to 2.26 Å.", "In HSE06 some of the charge is in a band at a charge of 0, so that state is left out.", "These further numbers aren't settled. A state at a charge of 0 isn't counted, since some of the charge is in a band. If it is counted, then by HSE06's own states, at +1, 0 and −1, (+1/0) lies 0.50 eV inside the conduction band. The energy of so spread an electron depends on the cell. At its one k-point, the perfect crystal's lowest empty level lies 0.84 eV above the conduction-band bottom, and the electron gains up to 0.09 eV by exchange with itself.", "A shallow level's depth isn't the hybrid's own, since the model takes its mass and permittivity from the study in r²SCAN. HSE06 often makes so wide a gap too narrow, by a few tenths of an eV or, in the widest, by over 2 eV, so levels may lie further from one edge or both than is given, and one just inside the true gap may be missed."], "on_the_method": {"known_error": "Twenty donors' levels were 0.13 eV from measured ones on average, but the eight deeper than 0.1 eV were 0.3 off and the worst 1.2."}}, "run_times": {"this_property": ["Our DFT code, r²SCAN single point (16 atoms, 36 k-points): 16 s on 4 vCPUs (AMD EPYC).", "Our DFT code, HSE06 single point (16 atoms, 36 k-points): 1.8 min on 16 vCPUs (AMD EPYC).", "Our DFT code, r²SCAN single point with band energies (16 atoms, 54 k-points, bands at 4 k-points): 22 s on 4 vCPUs (AMD EPYC).", "Our DFT code, r²SCAN DFPT Γ-point phonons, permittivity and Born charges with their ground state (16 atoms, 48 k-points, further k-points of its own for the field's response): 2.9 min on 16 vCPUs (AMD EPYC).", "pydefect, finite-size charge corrections, 13 runs: 2 s each on 4 vCPUs (AMD EPYC), summing to 26 s.", "Its runs, timed or not, include those on the perfect crystal, and the semilocal search for the defect's structures."]}}